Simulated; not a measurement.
{"formula": "Ba2In2Sn2P", "space_group": "C2/m", "property": "relaxed structure and formation energy", "method": {"name": "r²SCAN", "program": "dft", "known_error": "On alloys and other crystals with few anions or none in our tests, it missed measured formation enthalpies by 0.05 eV per atom and volumes by 1.5% on average. Its competing phases and elements may have used any of our builds. Put on one zero, their energies agreed within 0.13 meV per atom in nine of ten, but about one magnetic run in fifty ended in another state."}, "notes": ["A learned potential took the relaxation's first steps, and DFT finished it. No distortion of lower symmetry was looked for, except any that an order of spins or orbitals brings, so the crystal may be unstable against one.", "The values with spin–orbit coupling rest on a further run, with no atom moved. All the others leave it out.", "The hull is built from a list of measured and predicted phases of these elements, in the same method. Most of those were relaxed by a learned potential and then loosely by DFT, which in a few left the potential's cell as it was.", "The states at the Fermi level are averaged over about 0.1 eV.", "Our list of phases has no other structure of this formula, so none was compared.", "r²SCAN puts grey tin, the reference for Sn, about 0.1 eV per atom too far below white tin, the metal (against the real difference in Mehl et al., arXiv:2010.07168). So a metal's formation energy can be about 0.1 eV too high for each Sn atom, as our fit to measured intermetallics also finds, with a wide scatter. That changes its energy above the hull only where elemental Sn is a competing phase."], "values": {"formation_energy_eV_per_atom": -0.635, "energy_above_hull_meV_per_atom": 98, "cohesive_energy_eV_per_atom": 3.32, "band_gap_eV": 0.0, "states_at_fermi_level_per_eV_per_atom": 0.22, "unenhanced_sommerfeld_coefficient_mJ_per_K2_per_mol_of_atoms": 0.51, "density_g_per_cm3": 5.71, "volume_Å3_per_atom": 32.08, "magnetic_order": "none", "formation_energy_with_spin_orbit_eV_per_atom": -0.636, "band_gap_with_spin_orbit_eV": 0.0, "states_at_fermi_level_with_spin_orbit_per_eV_per_atom": 0.22, "dimensions_of_bonding": 3, "is_polar": false, "nearest_neighbours_Å": {"In–P": 2.61, "Sn–Sn": 2.98, "Ba–P": 3.13}, "neighbours": {"Ba": "2 P at 3.13 Å (87° apart), 1 In at 3.60 Å, 5 Sn (1 at 3.76, 2 at 3.78 and 2 at 3.90 Å) and 1 Ba at 3.81 Å", "In": "1 P at 2.61 Å, 2 Sn at 3.23 Å and 2 In at 3.38 Å", "Sn": "2 Sn at 2.98 Å, 2 In at 3.23 Å and 5 Ba (1 at 3.76, 2 at 3.78 and 2 at 3.90 Å) [1 more In at 3.81 Å]", "P": "2 In at 2.61 Å (180° apart) and 4 Ba at 3.13 Å [PIn₂Ba₄ octahedron]"}, "lowest_mixture_of_other_formulas": [{"formula": "BaSn2", "space_group": "P-3m1", "share_of_atoms": 0.429, "formation_energy_eV_per_atom": -0.696, "structure_is_from": "the Materials Project"}, {"formula": "BaInP", "space_group": "Pnma", "share_of_atoms": 0.214, "formation_energy_eV_per_atom": -0.961, "structure_is_from": "Alexandria"}, {"formula": "BaIn4", "space_group": "I4/mmm", "share_of_atoms": 0.179, "formation_energy_eV_per_atom": -0.513, "structure_is_from": "the Materials Project"}, {"formula": "BaIn2P2", "space_group": "P2_1/m", "share_of_atoms": 0.179, "formation_energy_eV_per_atom": -0.771, "structure_is_from": "the Materials Project"}], "energy_above_that_mixture_meV_per_atom": 98}, "structure": {"cell": {"a": 13.14, "b": 4.313, "c": 8.333, "beta": 107.99}, "sites": [["Ba", "4i", 0.4966, 0, 0.2698], ["In", "4i", 0.2085, 0, 0.1233], ["Sn", "4i", 0.2028, 0, 0.5781], ["P", "2a", 0, 0, 0]], "relaxed_in": "r²SCAN", "before_relaxation": {"source": "a calculated one from the Alexandria database", "space_group": "C2/m", "cell": {"a": 13.211, "b": 4.339, "c": 8.402, "beta": 107.85}, "sites": [["Ba", "4i", 0.4977, 0, 0.2678], ["In", "4i", 0.2091, 0, 0.1254], ["Sn", "4i", 0.2006, 0, 0.5746], ["P", "2a", 0, 0, 0]]}}, "notes_on_the_results": {"notes": ["The formation energy is relative to bcc Ba, tetragonal In, grey Sn and black P (measured enthalpies usually start from red P or else from white P, which lies higher).", "No moments survive from a start with parallel spins."]}, "run_times": {"relaxation_and_ground_state": ["The learned potential PET-MAD, first guess at the structure, which DFT may not use (7 atoms): 17 s on 4 vCPUs (Intel Xeon).", "r²SCAN single point, 3 runs (7 atoms): from 19 s (144 k-points, light settings) to 26 s (48 k-points, spin-polarised) on 4 vCPUs (Intel Xeon), summing to 70 s.", "r²SCAN single point (7 atoms, 480 k-points): 10 s on 16 vCPUs (AMD EPYC).", "r²SCAN relaxation (7 atoms, 200 k-points, 7 steps): 18 s on 16 vCPUs (Intel Xeon).", "r²SCAN single point with band energies (7 atoms, 225 k-points, bands at 282 k-points): 9 s on 16 vCPUs (AMD EPYC).", "r²SCAN single point with density of states (7 atoms, 108 k-points, 864-point k-mesh for the density of states): 6 s on 16 vCPUs (AMD EPYC).", "r²SCAN+SOC single point with density of states (7 atoms, 108 k-points, 864-point k-mesh for the density of states): 20 s on 16 vCPUs (AMD EPYC).", "Together these used 23 vCPU-minutes."]}}